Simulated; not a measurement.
{"formula": "Ag2HgCl2F2", "space_group": "C2/m", "property": "electric field gradients and quadrupole couplings", "method": {"name": "r²SCAN", "program": "dft", "known_error": "These runs use's own PAW data, which differ from the ground state's."}, "notes": ["The gradients are for atoms at rest. Vzz is the tensor's principal value of largest size. A coupling is the size of eQVzz/h, for the isotope's tabulated quadrupole moment Q (Stone, IAEA, INDC(NDS)-0833, 2021).", "Spin–orbit coupling is left out, which can move the gradients at and beside Hg. In our tests it moved some heavy elements' by next to nothing, and Bi's in Bi₂Se₃ by over half.", "We haven't compared a gradient at Hg with measurement, so the known error doesn't cover it.", "The remaining notes are on the crystal's structure and ground state.", "r²SCAN puts Cu's and Ag's filled d levels too high, so such a compound's gap is typically 1 to 2 eV too narrow, and can close."], "structure": {"cell": {"a": 12.819, "b": 3.854, "c": 6.232, "beta": 114.61}, "sites": [["Ag", "4i", 0.2215, 0, 0.725], ["Hg", "2a", 0, 0, 0], ["Cl", "4i", 0.4024, 0, 0.1765], ["F", "4i", 0.1655, 0, 0.3119]], "relaxed_in": "r²SCAN", "starting_structure": "a calculated one from the Alexandria database"}, "values": {"sites": {"Ag": {"Vzz_1e21_V_per_m2": 2.14, "asymmetry": 0.36}, "Hg": {"Vzz_1e21_V_per_m2": -21.4, "asymmetry": 0.09, "Vzz_axis": "towards a neighbouring F", "isotope": "201Hg", "quadrupole_coupling_size_MHz": 201, "highest_NQR_line_MHz": 100}, "Cl": {"Vzz_1e21_V_per_m2": -7.75, "asymmetry": 0.1, "isotope": "35Cl", "quadrupole_coupling_size_MHz": 15.3, "highest_NQR_line_MHz": 7.67}, "F": {"Vzz_1e21_V_per_m2": 8.78, "asymmetry": 0.0}}}, "ground_state": {"method": "r²SCAN", "program": "dft", "energy_above_hull_meV_per_atom": 50, "magnetic_order": "none"}, "run_times": {"this_property": ["r²SCAN single point with electric field gradients (7 atoms, 288 k-points): 11 s on 4 vCPUs (Intel Xeon)."]}}